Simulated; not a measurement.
{"formula": "NaBa4Mn2O9", "space_group": "P321", "property": "electric field gradients and quadrupole couplings", "method": {"name": "r²SCAN+U (U = 1.7 eV on Mn)", "program": "dft", "known_error": "In our tests on 74 crystals, none a known magnet or with a U, 83 quadrupole couplings lay typically 10% from the measured ones, but small ones can be far off, and in four salts with nearly degenerate d orbitals Fe's Mössbauer splittings were mostly 1.6 to 3 times too large."}, "notes": ["The gradients are for atoms at rest. Vzz is the tensor's principal value of largest size. A coupling is the size of eQVzz/h, for the isotope's tabulated quadrupole moment Q (Stone, IAEA, INDC(NDS)-0833, 2021). A site's number counts its element's sites in the structure's order.", "The gradients are those of the magnetic state, whose order, uneven filling of the orbitals or slight distortion can give a site a gradient or an asymmetry that the structure's symmetry forbids. Where it makes a site's atoms differ, the largest is given. An NQR line leaves out the hyperfine field of that order, which would split it.", "The remaining notes are on the crystal's structure and ground state.", "r²SCAN+U can choose the wrong magnetic order, or give one to a crystal that really has none."], "caution": "The crystal's structure or ground state is in some doubt; see the notes after the results.", "values": {"sites": {"Na1": {"Vzz_1e21_V_per_m2": -1.57, "asymmetry": 0.0, "Vzz_axis": "along c", "isotope": "23Na", "quadrupole_coupling_size_MHz": 3.95, "highest_NQR_line_MHz": 1.97}, "Na2": {"Vzz_1e21_V_per_m2": -1.55, "asymmetry": 0.0, "Vzz_axis": "along c", "isotope": "23Na", "quadrupole_coupling_size_MHz": 3.89, "highest_NQR_line_MHz": 1.95}, "Ba1": {"Vzz_1e21_V_per_m2": 12.6, "asymmetry": 0.55, "isotope": "137Ba", "quadrupole_coupling_size_MHz": 72.1, "highest_NQR_line_MHz": 37.8}, "Ba2": {"Vzz_1e21_V_per_m2": 11.8, "asymmetry": 0.1, "isotope": "137Ba", "quadrupole_coupling_size_MHz": 67.2, "highest_NQR_line_MHz": 33.7}, "Ba3": {"Vzz_1e21_V_per_m2": -7.07, "asymmetry": 0.7, "isotope": "137Ba", "quadrupole_coupling_size_MHz": 40.4, "highest_NQR_line_MHz": 21.8}, "Mn1": {"Vzz_1e21_V_per_m2": 0.75, "asymmetry": 0.0, "isotope": "55Mn", "quadrupole_coupling_size_MHz": 5.97, "highest_NQR_line_MHz": 1.79}, "Mn2": {"Vzz_1e21_V_per_m2": 2.58, "asymmetry": 0.0, "isotope": "55Mn", "quadrupole_coupling_size_MHz": 20.6, "highest_NQR_line_MHz": 6.18}, "Mn3": {"Vzz_1e21_V_per_m2": 0.32, "asymmetry": 0.0, "isotope": "55Mn", "quadrupole_coupling_size_MHz": 2.55, "highest_NQR_line_MHz": 0.765}, "O1": {"Vzz_1e21_V_per_m2": -7.24, "asymmetry": 0.02, "isotope": "17O", "quadrupole_coupling_size_MHz": 4.48, "highest_NQR_line_MHz": 1.35}, "O2": {"Vzz_1e21_V_per_m2": 6.23, "asymmetry": 0.08, "isotope": "17O", "quadrupole_coupling_size_MHz": 3.86, "highest_NQR_line_MHz": 1.16}, "O3": {"Vzz_1e21_V_per_m2": -7.22, "asymmetry": 0.08, "isotope": "17O", "quadrupole_coupling_size_MHz": 4.47, "highest_NQR_line_MHz": 1.34}, "O4": {"Vzz_1e21_V_per_m2": 6.72, "asymmetry": 0.47, "isotope": "17O", "quadrupole_coupling_size_MHz": 4.16, "highest_NQR_line_MHz": 1.2}, "O5": {"Vzz_1e21_V_per_m2": 6.54, "asymmetry": 0.04, "isotope": "17O", "quadrupole_coupling_size_MHz": 4.05, "highest_NQR_line_MHz": 1.21}}}, "structure": {"cell": {"a": 10.047, "c": 8.206}, "sites": [["Na", "1a", 0, 0, 0], ["Na", "2d", "1/3", "2/3", 0.2437], ["Ba", "3e", 0.3553, 0, 0], ["Ba", "3f", 0.3259, 0, 0.5], ["Ba", "6g", 0.0238, 0.6879, 0.746], ["Mn", "2c", 0, 0, 0.3385], ["Mn", "2d", "1/3", "2/3", 0.5785], ["Mn", "2d", "1/3", "2/3", 0.9067], ["O", "3f", 0.8558, 0, 0.5], ["O", "6g", 0.0074, 0.1619, 0.219], ["O", "6g", 0.1815, 0.5257, 0.7451], ["O", "6g", 0.1823, 0.673, 0.4643], ["O", "6g", 0.1837, 0.6791, 0.0289]], "relaxed_in": "r²SCAN+U (U = 1.7 eV on Mn)", "starting_structure": "a calculated one from the Materials Project"}, "ground_state": {"method": "r²SCAN+U", "program": "dft", "energy_above_hull_meV_per_atom": 0, "magnetic_order": "ferromagnetic"}, "notes_on_the_results": {"notes": ["At Ba1, Ba2, Ba3, Mn1, Mn2, Mn3, O1, O2, O3, O4 and O5, a coarser mesh of k-points may change the gradient by up to a quarter, or by 0.04 × 10²¹ V/m² where it is small.", "The remaining notes are on the crystal's structure and ground state.", "The Mn ions lie on a symmetry axis and, by a rough count from the net moment, may have their d level partly filled. Uniform strains that split it led to no clearly lower state, but no run started from a Jahn–Teller distortion that alternates from ion to ion. So r²SCAN+U could have missed a gap that needs such a distortion, or an order of the orbitals or charges.", "The electrons with a U may settle in several states, and this is the lowest that a search found in this cell.", "The ground state's Fermi level lies about 0.2 eV below a gap of about 2.7 eV, with 3 holes between them for every 48 atoms.", "The crystal comes out as a metal with its U, which suits insulators: a U favours moments, and an order of charges or orbitals that would open a gap can be missed."]}, "run_times": {"this_property": ["r²SCAN+U single point with electric field gradients, 2 runs (48 atoms, spin-polarised): 2.8 min (80 k-points) and 3.9 min (175 k-points) on 16 vCPUs (AMD EPYC)."]}}